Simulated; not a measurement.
{"formula": "SmH3", "space_group": "P-3c1", "property": "relaxed structure and formation energy", "method": {"name": "r²SCAN", "program": "our DFT code", "known_error": "On compounds of trivalent lanthanides with 4f in the core in our tests, it missed measured volumes by 1.5% and five formation enthalpies by 0.1 eV per atom on average. Its competing phases and elements may have used one too. Put on one zero, their energies agreed within 0.13 meV per atom in nine of ten, but about one magnetic run in fifty ended in another state."}, "notes": ["The hull is built from a list of measured and predicted phases of these elements, in the same method. Most of those were relaxed by a learned potential and then loosely by DFT, which in a few left the potential's cell as it was.", "The formation energy leaves out zero-point energy, which matters with so much hydrogen.", "A label such as H1 counts that element's sites, in the structure's order.", "The formation energy is relative to rhombohedral Sm and H₂ molecules.", "Sm is calculated as trivalent, with its 4f electrons held in the core, so their moment and levels are left out. Its PAW file is pslibrary's, regenerated with an added f projector that was set by agreement with VASP.", "Holding 4f in the core leaves false steps in formation energy from one lanthanide to the next. The energy above the hull mostly cancels these steps. A frozen 4f shell overstates the lanthanides' contraction. In our r²SCAN tests against measured cells, insulators' volumes were typically 2% too large with Pr or Nd and 1 to 2% too small with Dy to Tm, against 0.5% too large with Y, La or Lu. Sm's empty 4f level may really lie below the conduction band, and narrow the gap."], "caution": "Some of these results are doubtful; see the notes after them.", "structure": {"cell": {"a": 6.533, "c": 6.801}, "sites": [["Sm", "6f", 0.3371, 0, 0.25], ["H", "2a", 0, 0, 0.25], ["H", "4d", "1/3", "2/3", 0.1855], ["H", "12g", 0.0302, 0.3513, 0.9081]], "relaxed_in": "r²SCAN", "before_relaxation": {"source": "a calculated one from the Materials Project", "space_group": "P-3c1", "cell": {"a": 6.539, "c": 6.806}, "sites": [["Sm", "6f", 0.3369, 0, 0.25], ["H", "2a", 0, 0, 0.25], ["H", "4d", "1/3", "2/3", 0.1846], ["H", "12g", 0.0296, 0.3504, 0.9084]]}}, "values": {"formation_energy_eV_per_atom": -0.693, "energy_above_hull_meV_per_atom": 0, "band_gap_eV": 0.14, "gap_is_direct": true, "least_direct_gap_eV": 0.14, "density_g_per_cm3": 6.08, "volume_Å3_per_atom": 10.47, "magnetic_order_without_4f_moments": "none", "dimensions_of_bonding": 3, "is_polar": false, "nearest_neighbours_Å": {"H–H": 2.18, "Sm–H": 2.2}, "neighbours": {"Sm": "11 H at 2.20 to 2.58 Å and 6 Sm (4 at 3.75 and 2 at 3.81 Å)", "H1": "3 Sm at 2.20 Å", "H2": "3 Sm at 2.21 Å", "H3": "1 H at 2.18 Å and 4 Sm at 2.32 to 2.58 Å"}, "lowest_mixture_of_other_formulas": [{"formula": "Sm4H11", "space_group": "I4/mmm", "share_of_atoms": 0.938, "formation_energy_eV_per_atom": -0.674, "structure_is_by_analogy": true}, {"formula": "H2", "share_of_atoms": 0.062}], "energy_above_that_mixture_meV_per_atom": -61}, "measured": ["Measured on SmH3 (hexagonal, P-3c1): density 6.06 g/cm³."], "notes_on_the_results": {"notes": ["A learned potential took the relaxation's first steps, and DFT finished it. Its relaxation looked for no distortion of lower symmetry, except any that an order of spins or orbitals brings. A separate calculation of its harmonic phonons, in the same method, gave an imaginary mode. That may mean that the crystal would distort at 0 K. These values are for the structure as given.", "With a gap as narrow as this crystal's, r²SCAN can put the wrong valley lowest, as it does in Ge.", "Through its 11 H, Sm shares faces with 6 Sm, and edges with 6 Sm.", "Another structure of this formula, one built by analogy with a form of YH₃, in space group P6_3cm, lies 1 meV per atom below the crystal, which counts as a tie, and has nearly the same volume.", "The relaxed crystal is itself among the listed phases, one from the Materials Project, and the Materials Project or the COD lists a sample in its space group.", "No moments survive from a start with parallel spins.", "The band gap is direct, at Γ.", "In r²SCAN, a gap as narrow as this crystal's is often half the real one, or less."]}, "run_times": {"relaxation_and_ground_state": ["The learned potential PET-OMat, first guess at the structure, which DFT may not use (24 atoms): 13 s on 4 vCPUs (Intel Xeon).", "Our DFT code, r²SCAN single point, 5 runs (24 atoms): from 5 s (4×4×4 k-mesh, light settings) to 15 s (6×6×6 k-mesh) on 4 vCPUs (AMD EPYC), summing to 52 s.", "Our DFT code, r²SCAN relaxation (24 atoms, 180 k-points, 6 steps): 9 s on 16 vCPUs (AMD EPYC).", "Our DFT code, r²SCAN single point with band energies (24 atoms, 5×5×5 k-mesh, bands at 74 k-points): 6 s on 16 vCPUs (AMD EPYC).", "Our DFT code, r²SCAN single point with band energies (24 atoms, 5×5×5 k-mesh, bands at 3 k-points): 7 s on 4 vCPUs (AMD EPYC).", "Together these used 8.8 vCPU-minutes."]}}